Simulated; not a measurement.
{"formula": "RuMo2Te4", "space_group": "P-1", "property": "band gap under pressure", "method": {"name": "r²SCAN+rVV10, from cells of slightly less and more volume with the shape and atoms relaxed, at 0 K", "program": "dft", "known_error": "In our tests of r²SCAN on nine mostly stiff crystals without moments, the gap's dE/d ln V was on average 1.0 eV from the measured one and its dE/dP 7 meV per GPa, though a soft crystal's error per GPa can be many times that."}, "notes": ["The remaining notes are on the crystal's structure and ground state.", "With spin–orbit coupling a gap in r²SCAN+rVV10 is usually too narrow, so it needn't be nearer the real one than the gap without."], "caution": "Some of these results are doubtful; see the notes after them.", "structure": {"cell": {"a": 7.039, "b": 7.047, "c": 7.169, "alpha": 92.97, "beta": 94.81, "gamma": 94.56}, "sites": [["Ru", "2i", 0.0475, 0.4089, 0.244], ["Mo", "2i", 0.0838, 0.7528, 0.4513], ["Mo", "2i", 0.2548, 0.4627, 0.5893], ["Te", "2i", 0.1213, 0.2847, 0.8891], ["Te", "2i", 0.2346, 0.1248, 0.3807], ["Te", "2i", 0.2874, 0.799, 0.7931], ["Te", "2i", 0.3765, 0.6261, 0.2684]], "relaxed_in": "r²SCAN+rVV10", "starting_structure": "a guess, made by putting other elements into another crystal's structure, and relaxing or resizing it with learned potentials"}, "values": {"gap_slope_with_pressure_meV_per_GPa": -69.4, "gap_slope_with_log_volume_eV": 3.23, "least_direct_gap_slope_with_log_volume_eV": 1.62, "hydrostatic_bulk_modulus_GPa": 46.6}, "ground_state": {"method": "r²SCAN+rVV10", "program": "dft", "energy_above_hull_meV_per_atom": 0, "band_gap_eV": 0.15, "band_gap_with_spin_orbit_eV": 0.0, "magnetic_order": "none"}, "notes_on_the_results": {"notes": ["With 1% less and more volume (steps of 0.01 in ln V), and the shape and atoms relaxed, the pressure changes by +0.48 and −0.45 GPa, which is a bulk modulus of 46.6 GPa. Each 1% of volume changes a by 0.33%, b by 0.33% and c by 0.32%, and the angles too.", "The r²SCAN+rVV10 gap changes by −33 meV when squeezed and by +32 meV when stretched, so dE/d ln V is 3.23 eV and dE/dP is −69.4 meV per GPa.", "The least direct gap changes by −16 meV when squeezed and by +16 meV when stretched, so its dE/d ln V is 1.62 eV and its dE/dP is −34.8 meV per GPa.", "Spin–orbit coupling closes the gap in r²SCAN+rVV10, so these values, which leave it out, may be far off.", "The remaining notes are on the crystal's structure and ground state.", "Learned potentials relaxed some other structures of this formula and put them higher, and DFT didn't calculate them, so one may still be lower.", "In r²SCAN+rVV10, a gap as narrow as this crystal's is often half the real one, or less.", "Spin–orbit coupling takes the ground state's density of states at the Fermi level from 0.00 to 0.02 per eV per atom."]}, "run_times": {"this_property": ["r²SCAN+rVV10 relaxation in a fixed cell, 9 runs (14 atoms, 120 k-points): from 16 s (1 step) to 52 s (5 steps) on 16 vCPUs, summing to 6.0 min.", "r²SCAN+rVV10 single point with band energies, 3 runs (14 atoms, 80 k-points): from 25 s to 29 s (both of those: bands at 214 k-points) on 16 vCPUs (AMD EPYC), summing to 81 s.", "Together these used 2.0 vCPU-hours."]}}